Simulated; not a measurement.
{"formula": "Sc2Pt3", "space_group": "Fdd2", "property": "relaxed structure and formation energy", "method": {"name": "r²SCAN", "program": "our DFT code", "known_error": "On alloys and other crystals with few anions or none in our tests, it missed measured formation enthalpies by 0.05 eV per atom and volumes by 1.5% on average. Its competing phases and elements may have used any of our builds. Put on one zero, their energies agreed within 0.13 meV per atom in nine of ten, but about one magnetic run in fifty ended in another state."}, "notes": ["A learned potential took the relaxation's first steps, and DFT finished it. No distortion of lower symmetry was looked for, except any that an order of spins or orbitals brings, so the crystal may be unstable against one.", "The values with spin–orbit coupling rest on a further run, with no atom moved. All the others leave it out. In our tests on six compounds, our DFT code and VASP differed by 0.01 eV per atom on average in the coupling's effect on the formation energy.", "The hull is built from a list of measured and predicted phases of these elements, in the same method. Most of those were relaxed by a learned potential and then loosely by DFT, which in a few left the potential's cell as it was.", "In our tests the cohesive energies of 22 transition metals missed by 0.4 eV per atom on average, and a compound carries its elements' errors in proportion.", "The states at the Fermi level are averaged over about 0.1 eV.", "A label such as Pt1 counts that element's sites, in the structure's order.", "The formation energy is relative to hcp Sc (ferromagnetic in r²SCAN, unlike the real metal; the moments lower that metal by about 40 meV per Sc atom) and fcc Pt.", "Our list of phases has no other structure of this formula, so none was compared."], "values": {"formation_energy_eV_per_atom": -1.189, "energy_above_hull_meV_per_atom": 70, "cohesive_energy_eV_per_atom": 6.21, "band_gap_eV": 0.0, "states_at_fermi_level_per_eV_per_atom": 0.38, "unenhanced_sommerfeld_coefficient_mJ_per_K2_per_mol_of_atoms": 0.89, "density_g_per_cm3": 12.88, "volume_Å3_per_atom": 17.4, "magnetic_order": "none", "formation_energy_with_spin_orbit_eV_per_atom": -1.153, "band_gap_with_spin_orbit_eV": 0.0, "states_at_fermi_level_with_spin_orbit_per_eV_per_atom": 0.39, "dimensions_of_bonding": 3, "is_polar": true, "nearest_neighbours_Å": {"Sc–Pt": 2.7}, "neighbours": {"Sc": "9 Pt at 2.70 to 3.14 Å and 4 Sc (2 at 3.23 and 2 at 3.36 Å)", "Pt1": "6 Sc (2 at 2.70, 2 at 2.77 and 2 at 3.14 Å) and 4 Pt (2 at 2.78 and 2 at 2.82 Å)", "Pt2": "6 Sc at 2.73 to 2.98 Å and 5 Pt (4 at 2.75 to 2.82 and 1 at 3.26 Å)"}, "lowest_mixture_of_other_formulas": [{"formula": "ScPt2", "space_group": "I4_1/amd", "share_of_atoms": 0.6, "formation_energy_eV_per_atom": -1.218, "structure_is_from": "Alexandria"}, {"formula": "ScPt", "space_group": "Cmcm", "share_of_atoms": 0.4, "formation_energy_eV_per_atom": -1.32, "structure_is_from": "OQMD"}], "energy_above_that_mixture_meV_per_atom": 70}, "structure": {"cell": {"a": 9.57, "b": 13.563, "c": 5.363}, "sites": [["Sc", "16b", 0.0569, 0.1968, 0], ["Pt", "8a", 0, 0, 0.0911], ["Pt", "16b", 0.0462, 0.1155, 0.5119]], "relaxed_in": "r²SCAN", "before_relaxation": {"source": "a calculated one from the Alexandria database", "space_group": "Fdd2", "cell": {"a": 9.666, "b": 13.635, "c": 5.332}, "sites": [["Sc", "16b", 0.0505, 0.1966, 0], ["Pt", "8a", 0, 0, 0.0809], ["Pt", "16b", 0.046, 0.1117, 0.5173]]}}, "notes_on_the_results": {"notes": ["The ScPt in the mixture lies 15 meV per atom below a measured form, which is in space group Pm-3m (COD 1523662).", "The relaxed crystal is itself among the listed phases, one from Alexandria.", "No lower state came from starting with parallel spins."]}, "run_times": {"relaxation_and_ground_state": ["The learned potential PET-MAD, first guess at the structure, which DFT may not use (10 atoms): 11 s on 4 vCPUs (Intel Xeon).", "Our DFT code, r²SCAN single point, 5 runs (10 atoms): from 19 s (240 k-points, light settings) to 46 s (600 k-points) on 4 vCPUs (Intel Xeon), summing to 2.8 min.", "Our DFT code, r²SCAN relaxation (10 atoms, 240 k-points, 8 steps): 27 s on 16 vCPUs (Intel Xeon).", "Our DFT code, r²SCAN single point with band energies (10 atoms, 240 k-points, bands at 218 k-points): 35 s on 16 vCPUs (Intel Xeon).", "Our DFT code, r²SCAN single point with density of states (10 atoms, 162 k-points, 1,296-point k-mesh for the density of states): 29 s on 16 vCPUs (Intel Xeon).", "Our DFT code, r²SCAN+SOC single point with density of states (10 atoms, 162 k-points, 1,296-point k-mesh for the density of states): 89 s on 16 vCPUs (Intel Xeon).", "Together these used 60 vCPU-minutes."]}}